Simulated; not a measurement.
{"formula": "MgPd2As", "space_group": "Cmcm", "property": "relaxed structure and formation energy", "method": {"name": "r²SCAN", "program": "dft", "known_error": "On compounds other than oxides and halides in our tests, it missed measured formation enthalpies by 0.06 eV per atom and volumes by 1.6% on average. Its competing phases and elements may have used any of our builds. Put on one zero, their energies agreed within 0.13 meV per atom in nine of ten, but about one magnetic run in fifty ended in another state."}, "notes": ["A learned potential took the relaxation's first steps, and DFT finished it. No distortion of lower symmetry was looked for, except any that an order of spins or orbitals brings, so the crystal may be unstable against one.", "The hull is built from a list of measured and predicted phases of these elements, in the same method. Most of those were relaxed by a learned potential and then loosely by DFT, which in a few left the potential's cell as it was.", "In our tests the cohesive energies of 22 transition metals missed by 0.4 eV per atom on average, and a compound carries its elements' errors in proportion.", "The states at the Fermi level are averaged over about 0.1 eV.", "The formation energy is relative to hcp Mg, fcc Pd (ferromagnetic in r²SCAN, unlike the real metal; the moments lower that metal by about 10 meV per Pd atom) and black As (not its usual form)."], "structure": {"cell": {"a": 3.415, "b": 10.668, "c": 7.199}, "sites": [["Mg", "4c", 0, 0.0281, 0.25], ["Pd", "8f", 0, 0.3675, 0.0516], ["As", "4c", 0, 0.7519, 0.25]], "relaxed_in": "r²SCAN", "before_relaxation": {"source": "a calculated one from the Alexandria database", "space_group": "Cmcm", "cell": {"a": 3.32, "b": 11.073, "c": 7.262}, "sites": [["Mg", "4c", 0, 0.0274, 0.25], ["Pd", "8f", 0, 0.3697, 0.0497], ["As", "4c", 0, 0.7515, 0.25]]}}, "values": {"formation_energy_eV_per_atom": -0.542, "energy_above_hull_meV_per_atom": 51, "cohesive_energy_eV_per_atom": 3.74, "band_gap_eV": 0.0, "states_at_fermi_level_per_eV_per_atom": 0.31, "unenhanced_sommerfeld_coefficient_mJ_per_K2_per_mol_of_atoms": 0.74, "density_g_per_cm3": 7.9, "volume_Å3_per_atom": 16.39, "magnetic_order": "none", "dimensions_of_bonding": 3, "is_polar": false, "nearest_neighbours_Å": {"Pd–As": 2.52, "Mg–Pd": 2.81}, "neighbours": {"Mg": "8 Pd (4 at 2.81 and 4 at 2.98 Å) and 3 As (2 at 2.94 and 1 at 2.95 Å)", "Pd": "3 As (1 at 2.52 and 2 at 2.54 Å), 4 Mg (2 at 2.81 and 2 at 2.98 Å) and 4 Pd (1 at 2.86, 1 at 2.92 and 2 at 3.12 Å)", "As": "6 Pd (2 at 2.52 and 4 at 2.54 Å) and 3 Mg (2 at 2.94 and 1 at 2.95 Å)"}, "shortest_distances_of_other_pairs_Å": {"Mg–Mg": 3.42}, "lowest_mixture_of_other_formulas": [{"formula": "Mg2Pd5As", "space_group": "Pbam", "share_of_atoms": 0.571, "formation_energy_eV_per_atom": -0.615, "structure_is_from": "Alexandria"}, {"formula": "MgPdAs", "space_group": "I4/mmm", "share_of_atoms": 0.321, "formation_energy_eV_per_atom": -0.636, "structure_is_from": "our own calculations"}, {"formula": "PdAs2", "space_group": "Pa-3", "share_of_atoms": 0.107, "formation_energy_eV_per_atom": -0.345, "structure_is_from": "the Materials Project"}], "energy_above_that_mixture_meV_per_atom": 51}, "notes_on_the_results": {"notes": ["Through its 3 As, Mg shares edges with 2 Pd, and corners with 6 Mg (Mg–As–Mg 71 to 144°) and 14 Pd. Through its 3 As, Pd shares edges with 1 Mg and 3 Pd, and corners with 7 Mg and 9 Pd (Pd–As–Pd 84 to 137°).", "Another structure of this formula, one from Alexandria in space group Pnma, lies 35 meV per atom below the crystal. That structure has a formation energy of −0.577 eV per atom and 16.6 Å³ per atom, and is listed with 16 atoms in its primitive cell. On its own mesh of k-points, that structure's gap is zero in r²SCAN.", "No lower state came from starting with parallel spins."]}, "run_times": {"relaxation_and_ground_state": ["The learned potential PET-MAD, first guess at the structure, which DFT may not use (8 atoms): 14 s on 4 vCPUs (Intel Xeon).", "r²SCAN single point, 5 runs (8 atoms): from 11 s (80 k-points, spin-polarised) to 22 s (750 k-points) on 4 vCPUs (AMD EPYC), summing to 77 s.", "r²SCAN relaxation, 2 runs (8 atoms): 11 s (288 k-points, 6 steps) and 16 s (750 k-points, 5 steps) on 16 vCPUs.", "r²SCAN single point with band energies (8 atoms, 400 k-points, bands at 301 k-points): 13 s on 16 vCPUs (AMD EPYC).", "Together these used 17 vCPU-minutes."]}}